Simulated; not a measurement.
{"formula": "Co2RuInC", "space_group": "P4/mmm", "property": "electric field gradients and quadrupole couplings", "method": {"name": "r²SCAN", "program": "dft", "known_error": "In our tests on 74 crystals, none a known magnet or with a U, 83 quadrupole couplings lay typically 10% from the measured ones, but small ones can be far off, and in four salts with nearly degenerate d orbitals Fe's Mössbauer splittings were mostly 1.6 to 3 times too large."}, "notes": ["The gradients are for atoms at rest. Vzz is the tensor's principal value of largest size. A coupling is the size of eQVzz/h, for the isotope's tabulated quadrupole moment Q (Stone, IAEA, INDC(NDS)-0833, 2021).", "Spin–orbit coupling is left out, which can move the gradients at and beside In. In our tests it moved some heavy elements' by next to nothing, and Bi's in Bi₂Se₃ by over half.", "The gradients are those of the magnetic state, whose order, uneven filling of the orbitals or slight distortion can give a site a gradient or an asymmetry that the structure's symmetry forbids. Where it makes a site's atoms differ, the largest is given. An NQR line leaves out the hyperfine field of that order, which would split it.", "The remaining notes are on the crystal's structure and ground state.", "r²SCAN puts the magnetic metals Cr, Fe and Co too low in energy beside many of their compounds, so one that has been made can seem unstable, most of all where that element is among its competing phases.", "r²SCAN can give a metal moments that are too large, or that the real one lacks, and can choose the wrong order."], "caution": "Some of these results are doubtful; see the notes after them.", "structure": {"cell": {"a": 3.876, "c": 4.029}, "sites": [["Co", "2e", 0, 0.5, 0.5], ["Ru", "1a", 0, 0, 0], ["In", "1c", 0.5, 0.5, 0], ["C", "1b", 0, 0, 0.5]], "relaxed_in": "r²SCAN", "starting_structure": "a calculated one from the Alexandria database"}, "values": {"sites": {"Co": {"Vzz_1e21_V_per_m2": -3.0, "asymmetry": 0.34, "isotope": "59Co", "quadrupole_coupling_size_MHz": 30.5, "highest_NQR_line_MHz": 6.46}, "Ru": {"Vzz_1e21_V_per_m2": -6.96, "asymmetry": 0.0, "isotope": "101Ru", "quadrupole_coupling_size_MHz": 77.4, "highest_NQR_line_MHz": 23.2}, "In": {"Vzz_1e21_V_per_m2": 7.16, "asymmetry": 0.0, "Vzz_axis": "along c", "isotope": "115In", "quadrupole_coupling_size_MHz": 134, "highest_NQR_line_MHz": 22.3}, "C": {"Vzz_1e21_V_per_m2": -0.63, "asymmetry": 0.0}}}, "ground_state": {"method": "r²SCAN", "program": "dft", "energy_above_hull_meV_per_atom": 128, "magnetic_order": "antiferromagnetic"}, "notes_on_the_results": {"notes": ["By Löwdin's projections, In's p orbital along the axis of Vzz holds 0.79 electrons, and the two across it 0.79 each on average. These counts move charge from anions to cations, so they compare only between sites with like neighbours, and to about 0.03 electron. In our tests an imbalance of under 0.2 electron followed the gradient poorly.", "At Co, Ru and C, a coarser mesh of k-points may change the gradient by up to a quarter, or by 0.04 × 10²¹ V/m² where it is small."]}, "run_times": {"this_property": ["r²SCAN single point with electric field gradients, 2 runs (10 atoms, spin-polarised): 25 s (1,536 k-points) and 29 s (3,150 k-points) on 16 vCPUs (AMD EPYC).", "r²SCAN single point (10 atoms, 726 k-points, spin-polarised): 1.8 min on 4 vCPUs (Intel Xeon).", "Together these used 22 vCPU-minutes."]}}